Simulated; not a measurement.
{"formula": "Sr3Mg4Sn4", "space_group": "Immm", "property": "optical response and colour of a metal", "method": {"name": "r²SCAN", "program": "dft", "known_error": "In our tests on 21 metals, its reflectance near 633 nm missed the measured one by 4 percentage points in the median, but by 19 to 28 in copper, TiN and AuAl₂, and in an earlier test by 38 in VN."}, "notes": ["The spectrum is that of independent particles, without local fields or spin–orbit coupling. The free electrons' damping isn't calculated, but taken as 0.1 eV. The transitions between bands are smeared by 0.1 eV, and their lifetimes, which would smooth peaks and dips, are left out.", "A reflectance is a flat surface's at normal incidence, and the colour is that of its mirror reflection in daylight. They and ε are means over polarisations. The film is free-standing and has that mean ε, and the sunlight is AM1.5G. The sphere is far smaller than the wavelength, and a value for a range is a mean over photon energy."], "caution": "Some of these results are doubtful; see the notes after them.", "structure": {"cell": {"a": 4.917, "b": 7.83, "c": 16.22}, "sites": [["Sr", "2a", 0, 0, 0], ["Sr", "4j", 0.5, 0, 0.381], ["Mg", "8l", 0, 0.3023, 0.3284], ["Sn", "4h", 0, 0.1888, 0.5], ["Sn", "4i", 0, 0, 0.2182]], "relaxed_in": "r²SCAN", "starting_structure": "a calculated one from the Alexandria database"}, "values": {"unscreened_plasma_energy_of_free_electrons_eV": null, "polarisation_of_plasmon_and_onset": "none, as they are those of the mean ε", "lowest_plasmon_eV": null, "interband_onset_eV": null, "reflectance_percent": {"450 nm": 62, "550 nm": 59, "633 nm": 54, "650 nm": 53}, "permittivity_at_633_nm": {"ε1": 23, "ε2": 26}, "interband_ε2": {"0.5 eV": 1.7, "0.75 eV": 1.9, "1 eV": 3.2, "1.25 eV": 6.7, "1.5 eV": 11, "2 eV": 27, "3 eV": 18, "5 eV": 4.5}, "colour_CIELAB": {"L*": 81, "a*": -3, "b*": -4, "C*": 5}, "sunlight_absorbed_by_an_opaque_piece_percent": 49, "daylight_through_a_10_nm_film_percent": 12, "width_of_hyperbolic_range_eV": 0.11, "absorption_of_a_small_sphere_in_water_um2_per_um3": {"400 to 700 nm": 8.6, "700 to 1350 nm": 1.4}, "mean_interband_ε2_from_800_to_2500_nm": 4.8}, "ground_state": {"method": "r²SCAN", "program": "dft", "energy_above_hull_meV_per_atom": 0, "magnetic_order": "none"}, "notes_on_the_results": {"notes": ["In this method it is a semimetal, whose few free carriers depend on how the Fermi level is smeared. Their plasma energy comes out about 1.5 eV (2.1 along a, 1.3 along b and 0.7 along c), which is too rough to count as a value, and the plasmon gets none either.", "Up to 8 eV, the mean ε₂ of the transitions between bands has a local peak of 38 at 2.4 eV. It is already over 1 at 0.3 eV, the lowest energy that is looked at, so no onset is given.", "At 633 nm, depending on the polarisation, it reflects 51% along a, 56% along b and 55% along c, a contrast of 6 points by the unrounded values.", "The absorption of a small sphere of it in water has no strong, clear peak between 0.5 and 5 eV, but rises to 121 μm² per μm³ by 5 eV. The sphere's plasmon needs ε₁ near −3.5 and a small ε₂.", "From 0.3 eV, the lowest energy that is looked at, to 0.41 eV the crystal is hyperbolic: ε₁ is negative for one polarisation and positive for another, and in both larger in size than ε₂. The loss matters least at 0.30 eV, where ε is −28 + 16i along a, 4.0 + 9.3i along b and 16 + 3.3i along c. Its upper end is set by the negative ε₁, and just beyond it ε is −6.4 + 6.7i along a."]}, "run_times": {"this_property": ["r²SCAN single point with independent-particle optics (11 atoms, 192 k-points, 100 empty bands): 41 min on 4 vCPUs (AMD EPYC)."]}}